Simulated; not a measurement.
{"formula": "GaAl3P4", "space_group": "P-43m", "property": "a dopant's or impurity's charge states, levels and formation energy", "of": {"defect": "Be on Ga's site"}, "series": ["Guests on Ga's site in GaAl3P4 (P-43m)", "Be on Ga's site in different crystals"], "results": {"r²SCAN": {"method": {"name": "r²SCAN supercell at one k-point, searched from several starting structures in PBEsol, corrected for its size, and set against HSE06's band edges, with the energies of the states that are stable or nearly so from a larger supercell of 96 atoms", "program": "VASP 6.6.1 for the supercells and the alignment of the band edges, and our DFT code for the host's permittivities, gap in HSE06 and competing phases, with our own scripts for the search, the relaxations and the size correction", "known_error": "As it's run here, 23 levels of single acceptors were 0.20 eV from measured ones on average, or 48% of their mean depth, and mostly too deep. It gave no value for 1 more, which may be the harder ones. The tests of the method as it's run here weren't blind: the calculation, and our rules for which values count, were refined after results on those cases had been seen, though nothing was fitted to them. With earlier builds and no larger supercell, a blind test missed our pass mark on 15 acceptors, whose depths were 0.20 eV from measured ones on average (75% of the mean depth), and mostly too large. Formation energies were checked only for 8 interstitial 3d metals in Si, and were 0.43 eV (16%) from measured ones on average, and mostly too low.", "formation_energies": "They are VASP's, all lowered by 0.01 eV, which is our DFT code's difference from it on single points at a charge of −1, each with its own elements. That is because VASP's PAW files here are lighter."}, "values": {"host_band_gap_in_HSE06_eV": 2.31, "stable_charges": [0, -1], "transition_levels": [{"charges": "0/-1", "rests_on": "a hydrogen-like model with r²SCAN's band mass", "above_valence_band_eV": 0.12, "below_conduction_band_eV": 2.19, "kind": "shallow acceptor"}], "formation_energy_with_fermi_level_at_valence_band_top_eV": {"0": 1.35, "-1": 1.47}, "formation_energy_with_fermi_level_in_mid_gap_eV": 0.31, "growth_for_these_energies": {"favours_the_defect": "most", "chemical_potentials_from_elements_at_0_K_eV": {"Be": -0.23, "Ga": -0.56}, "in_equilibrium_with": ["solid Be₃P₂ (structure by analogy)", "solid BeP₂ from the Materials Project", "solid GaP from the Materials Project"]}}, "bader_charges": {"method": "Bader's partition of r²SCAN's density in our DFT code, on VASP's structures and spins, in units of e. They are usually much smaller than formal charges.", "by_the_cell's_charge": {"−1": {"guest": 1.61, "atom_that_it_replaces": 0.93, "nearest_neighbours": [{"element": "P", "count": 4, "mean_charge": -2.2, "in_the_perfect_crystal": -1.89}]}}}, "second_code": {"method": "Our DFT code repeated the stable states in r²SCAN as single points on VASP's structures and spins, with its own PAW files and its own energies of the elements. It then searched each for a lower electronic state, with the spin free and the atoms held. The structures, the band edges, any change in a larger supercell and any hydrogen-like estimate are taken from the first calculation, so those aren't checked.", "formation_energy_from_the_elements_in_mid_gap": {"VASP_eV": 0.66, "dft_eV": 0.65, "difference_as_percent": -1.1}, "search_by_charge": {"−1": "It found no state more than 0.05 eV lower."}}}, "HSE06": {"method": {"name": "HSE06 supercell at one k-point, with the atoms relaxed from where r²SCAN left them after a search in PBEsol, and corrected for its size, with r²SCAN's changes of energy in a larger supercell of 96 atoms", "program": "Our DFT code, after the semilocal runs in VASP 6.6.1, with our own scripts for the search, the relaxations and the size correction", "known_error": "As it's run here, 22 levels of single acceptors were 0.12 eV from measured ones on average, or 29% of their mean depth. It gave no value for 2 more, which may be the harder ones. The tests of the method as it's run here weren't blind: the calculation, and our rules for which values count, were refined after results on those cases had been seen, though nothing was fitted to them."}, "values": {"host_band_gap_eV": 2.31, "stable_charges": [0, -1], "transition_levels": [{"charges": "0/-1", "rests_on": "a hydrogen-like model with r²SCAN's band mass", "above_valence_band_eV": 0.12, "below_conduction_band_eV": 2.19, "kind": "shallow acceptor"}]}}, "DD-RSH-CAM": {"method": {"name": "DD-RSH-CAM supercell at one k-point, with the atoms relaxed from where r²SCAN left them after a search in PBEsol, and corrected for its size, with r²SCAN's changes of energy in a larger supercell of 96 atoms", "program": "Our DFT code, after the semilocal runs in VASP 6.6.1, with our own scripts for the search, the relaxations and the size correction", "known_error": "As it's run here, 20 levels of single acceptors were 0.53 eV from measured ones on average, or 122% of their mean depth, and mostly too deep. We count that as a miss. It gave no value for 4 more, which may be the harder ones. The tests of the method as it's run here weren't blind: the calculation, and our rules for which values count, were refined after results on those cases had been seen, though nothing was fitted to them."}, "values": {"host_band_gap_eV": 2.46, "stable_charges": [0, -1], "transition_levels": [{"charges": "0/-1", "rests_on": "a hydrogen-like model with r²SCAN's band mass", "above_valence_band_eV": 0.12, "below_conduction_band_eV": 2.34, "kind": "shallow acceptor"}]}}}, "formation_energy_from_the_elements_in_mid_gap": {"about": "The guest comes from its element at 0 K, and any atom that it replaces returns to its own, so no compound limits their chemical potentials. The Fermi level is in the middle of HSE06's gap, and each method has its own lowest charge there. The elements have r²SCAN's structures and magnetic orders in each method, but for weak moments and moves worth under 0.05 eV, and any change that r²SCAN found in a larger supercell is added in each. Unless it's noted otherwise, the r²SCAN and rev-vdW-DF2 values are VASP's, shifted by our DFT code's difference from it on single points in r²SCAN. The HSE06 value comes from the same code and supercells as its levels, with no dispersion forces. The rev-vdW-DF2 value comes from single points in VASP on r²SCAN's structures and spins, at each charge within 0.5 eV of the lowest in r²SCAN. HSE06's and rev-vdW-DF2's formation energies haven't been checked against measurements.", "r²SCAN": {"program": "VASP, shifted towards our DFT code", "charge": -1, "energy_eV": 0.65}, "HSE06": {"program": "our DFT code", "charge": -1, "energy_eV": 0.64, "by_charge_with_fermi_level_at_valence_band_top_eV": {"−1": 1.8}}, "rev-vdW-DF2": {"program": "VASP, shifted towards our DFT code", "charge": -1, "energy_eV": 0.36}, "agreement": {"on_the_sign": "they agree", "spread_eV": 0.29, "spread_as_percent_of_the_mean_size": 53}}, "explaining_quantities": {"about": "These are for the first supercell, and the charges that came out stable, except those whose energy is only an estimate. Each functional relaxes from the last one's structure, and stops once it's predicted to gain under 8 meV more (16 in r²SCAN, after its first step), so distances may be a few hundredths of an Å off its own minimum, or still the last one's. One k-point can split bonds that should be equal, by as much as 6% for a soft centre in a narrow gap, and so a splitting of that size doesn't show a real distortion. A guest's move off its site may be false too. Orbitals are Kohn–Sham ones at the supercell's one k-point, which misses the band edges, and count from that functional's own valence-band top with no correction for the cell's charge, so they aren't transition levels. The nearest atoms needn't all be bonded.", "host_band_edges_on_r²SCAN's_structure_with_the_mean_potentials_aligned": {"r²SCAN": {"valence_band_top_eV": 0.0, "conduction_band_bottom_eV": 1.94}, "HSE06": {"valence_band_top_eV": -0.29, "conduction_band_bottom_eV": 2.02}}, "host_static_permittivity_in_r²SCAN_principal_values": [10.0, 10.0, 10.0], "r²SCAN": {"moments_and_shares": "within VASP's atomic spheres", "nearest_atoms_of_the_replaced_atom_Å": {"P": [2.37, 2.37, 2.37, 2.37]}, "by_charge": {"-1": {"nearest_atoms_Å": {"P": [2.23, 2.23, 2.23, 2.23]}, "guest_off_its_site_Å": 0.0, "largest_move_of_a_host_atom_Å": 0.15, "the_cell's_moment_μB": 0, "highest_filled_orbital": {"eV": -0.34, "percent_on_the_guest": 2}, "lowest_empty_orbital": {"eV": 2.42, "percent_on_the_guest": 2}}}}, "HSE06": {"moments_and_shares": "Hirshfeld's and Voronoi's, in our DFT code", "nearest_atoms_of_the_replaced_atom_Å": {"P": [2.37, 2.37, 2.37, 2.37]}, "by_charge": {"-1": {"no_atom_moved_in_this_functional": true, "nearest_atoms_Å": {"P": [2.23, 2.23, 2.23, 2.23]}, "guest_off_its_site_Å": 0.0, "largest_move_of_a_host_atom_Å": 0.15, "the_cell's_moment_μB": 0, "highest_filled_orbital": {"eV": -0.38, "percent_on_the_guest": 2}, "lowest_empty_orbital": {"eV": 2.82, "percent_on_the_guest": 1}}}}, "DD-RSH-CAM": {"moments_and_shares": "Hirshfeld's and Voronoi's, in our DFT code", "nearest_atoms_of_the_replaced_atom_Å": {"P": [2.38, 2.38, 2.38, 2.38]}, "by_charge": {"-1": {"nearest_atoms_Å": {"P": [2.23, 2.23, 2.23, 2.23]}, "guest_off_its_site_Å": 0.0, "largest_move_of_a_host_atom_Å": 0.16, "the_cell's_moment_μB": 0, "highest_filled_orbital": {"eV": -0.38, "percent_on_the_guest": 2}, "lowest_empty_orbital": {"eV": 3.0, "percent_on_the_guest": 2}}}}}, "structure": {"host": {"relaxed_in": "r²SCAN", "relaxed_by": "our DFT code", "cell": {"a": 5.473}, "sites": [["Ga", "1a", 0, 0, 0], ["Al", "3c", 0, 0.5, 0.5], ["P", "4e", 0.2502, 0.2502, 0.2502]], "starting_structure": "an ordered model of a disordered alloy, made by putting other elements into a structure from the Materials Project or the Crystallography Open Database and relaxing it with the learned potential PET-OMat"}, "defect_in_r²SCAN": {"supercell_vectors_Å": [[-5.473, -5.473, 5.473], [-5.473, 5.473, 5.473], [-5.473, 0.0, -10.945]], "the_16_nearest_atoms_from_the_guest_by_charge_Å": {"-1": [["P", 1.29, 1.29, 1.29], ["P", -1.28, -1.29, 1.29], ["P", -1.29, 1.29, -1.29], ["P", 1.29, -1.29, -1.29], ["Al", -0.01, 2.69, -2.7], ["Al", 0.01, 2.69, 2.7], ["Al", -2.7, 0.02, -2.69], ["Al", -2.7, 2.69, -0.01], ["Al", 2.7, 0.02, 2.69], ["Al", 2.7, 2.7, 0.02], ["Al", -2.7, -2.7, 0.03], ["Al", 0.03, -2.7, -2.7], ["Al", -0.03, -2.7, 2.7], ["Al", 2.7, -2.7, -0.03], ["Al", -2.7, -0.03, 2.71], ["Al", 2.7, -0.03, -2.71]]}}}, "notes": {"on all the methods": ["Charges from +1 to −1 were calculated, in a supercell of 48 atoms whose images lie 9.5 Å apart. There, at one mean-value k-point, away from Γ, VASP relaxed 15 defect structures with PBEsol, and then, with r²SCAN, the best at each charge that the defect held. A relaxation stops, often at its first step in the second functional, once it is predicted to gain under 4 meV more in the first or 8 meV in the second (16 after its first step), and that gain is counted. One that runs out of steps may have up to 50 meV left. The size correction (after Kumagai and Oba) uses a static permittivity of 10.0. Of the structures in PBEsol, 4 began from random distortions, at a charge of −1. Where PBEsol left other forms near the best there, the lowest few were relaxed in r²SCAN too. Last, two in PBEsol began from the best structure of a nearby charge. That stage found no clearly lower state that is counted.", "Only the nearest neighbours are listed, so longer bonds may be left out.", "Every value leaves out spin–orbit coupling, which in r²SCAN narrows the host's gap by 0.02 eV (1%).", "The host was relaxed with its symmetry kept. On a coarser k-mesh that both codes took, VASP's gap with the supercell's PAW files differs from our DFT code's in HSE06 by +0.003 eV (+0.1%), and in DD-RSH-CAM by +0.009 eV (+0.4%).", "DD-RSH-CAM's share of exact exchange comes from the electronic permittivity in r²SCAN, and wasn't made self-consistent. Fitted to the screening in the random-phase approximation on r²SCAN's bands, its inverse range is 1.24 Å⁻¹.", "The search can still miss a lower structure. In 91 settled defects of a random sample, twelve further random starting structures at each charge that they held lowered the least energy at some Fermi level by over 0.1 eV in 11, in r²SCAN's first supercell. The median of those falls was 0.4 eV (17% of the gap), and the largest 1.9 eV. Counting unstable charges too, 27 of 424 states fell by over 0.1 eV. This record's values include no such further random structures.", "To scale any error here, 0.1 eV is 4.3% of this crystal's gap in HSE06. The tests and other runs of ours that the methods' notes cite mostly used earlier builds of the programs."], "on r²SCAN": ["Aligned by the mean electrostatic potential, HSE06's valence-band top lies 0.29 eV below r²SCAN's, and its conduction-band bottom 0.08 eV above r²SCAN's, whose gap is 1.94 eV with the supercell's settings. Unless it is said below, a deep level stays put while those edges move, so its depth changes by that edge's shift.", "With r²SCAN, VASP also relaxed the states that are stable or nearly so in a larger supercell, of 96 atoms whose images lie 13.4 Å apart, and corrected them likewise. That changed their energies by −0.01 eV at −1. The results include those changes, while the structures are the first cell's. Any other charge takes the change of the nearest one that was repeated. Counting from the valence-band top, the first cell alone gave (0/−1) shallow, about 0.12 eV from the valence-band top by a hydrogen-like model.", "The level (0/−1) is shallow: no deeper state of its hole was found by a search that began in PBEsol, and a hydrogen-like model with a calculated band mass of 0.87 free-electron masses binds it by roughly 0.12 eV. No positive state was found to be stable in the gap (though the crossing (+1/−1) lies only 0.29 eV inside the valence band).", "At a charge of −1, it has 4 P at 2.23 Å, where Ga had 4 P at 2.37 Å.", "At a charge of +1 it or the atoms near it can rearrange, but the best such structure that was found misses being stable by 0.71 eV where it comes nearest: it has 4 P at 2.12 to 2.26 Å, where Ga had 4 P at 2.37 Å, and lies 0.4 Å off the site, and 2 P atoms have moved 0.7 to 0.8 Å off their sites, and two P have formed a bond of 2.38 Å.", "These energies put the crystal 3 meV per atom above its competing phases of other formulas, which is within the functional's error, so it is taken as level with them, which narrows the chemical potentials' range or fixes them.", "With the Fermi level less than 0.84 eV below the conduction-band bottom its energy is below zero, so it would form until it had pushed the Fermi level back.", "The chemical potentials rest on energies at 0 K in r²SCAN, by our DFT code, of the elements, the host and any competing phases, each relaxed within its symmetry and searched for lower magnetic states in small cells. Those phases were picked from lists of known and predicted crystals by earlier calculations and learned potentials' estimates, so one may have been missed. Unmeasured cells that seem to be only the host with a little of the guest weren't counted."], "on HSE06": ["Our DFT code then relaxed the perfect cell and three of the defect's structures in HSE06, on the same lattice. The perfect cell's atoms hardly moved. The valence-band top and the gap of 2.31 eV are HSE06's by our DFT code for the crystal's own cell, whose atoms were relaxed likewise, but on a k-mesh and with its symmetry kept. That hardly changed the gap.", "At each structure's end our DFT code searched for a lower electronic state, with the net spin free. The atoms were held in that search, so it can miss a state that is lower only once they have moved. For the states that count it found none more than 0.03 eV lower.", "With r²SCAN, VASP also relaxed the states that are stable or nearly so in a larger supercell, of 96 atoms whose images lie 13.4 Å apart, and corrected them likewise. That changed their energies by −0.01 eV at −1. HSE06 wasn't run in that cell, and its energies at those charges are given the same changes. Any other charge takes the change of the nearest one that was repeated.", "As the Fermi level rises through the gap, the defect's charge goes from 0 to −1. (0/−1) is shallow: no deeper state of its hole was found, and a hydrogen-like model with a calculated band mass of 0.87 free-electron masses binds it by roughly 0.12 eV. No positive state was found to be stable in the gap (though the crossing (+1/−1) lies only 0.27 eV inside the valence band).", "Counting from the valence-band top, the study from r²SCAN's energies, in the same gap, has (0/−1) shallow, about 0.12 eV from the valence-band top by a hydrogen-like model.", "At a charge of −1, it has 4 P at 2.23 Å, where Ga had 4 P at 2.37 Å.", "At a charge of +1 it can rearrange, but the best such structure that was found misses being stable by 0.66 eV where it comes nearest: it has 4 P at 2.12 to 2.26 Å, where Ga had 4 P at 2.37 Å, and lies 0.4 Å off the site, and 2 P atoms have moved 0.7 to 0.8 Å off their sites, and two P have formed a bond of 2.37 Å.", "The defect's own relaxation in HSE06 gained 0.01 eV at +1, 0.01 eV at 0 and 0.00 eV at −1.", "A shallow level's depth isn't the hybrid's own, since the model takes the mass and permittivity that the study in r²SCAN used."], "on DD-RSH-CAM": ["Our DFT code then relaxed the perfect cell and three of the defect's structures in DD-RSH-CAM, on the same lattice. The perfect cell's atoms moved by up to 0.01 Å, which gained 0.01 eV, and the defect's structures were given the same moves beforehand. The valence-band top and the gap of 2.46 eV are DD-RSH-CAM's by our DFT code for the crystal's own cell, whose atoms were relaxed likewise, but on a k-mesh and with its symmetry kept. That widened the gap by 0.01 eV. DD-RSH-CAM's share of exact exchange falls from 100% at short range to 13% at long range, which is the inverse of the crystal's electronic permittivity, and is half way between at 0.4 Å.", "At each structure's end our DFT code searched for a lower electronic state, with the net spin free. The atoms were held in that search, so it can miss a state that is lower only once they have moved. For the states that count it found none more than 0.03 eV lower.", "With r²SCAN, VASP also relaxed the states that are stable or nearly so in a larger supercell, of 96 atoms whose images lie 13.4 Å apart, and corrected them likewise. That changed their energies by −0.01 eV at −1. DD-RSH-CAM wasn't run in that cell, and its energies at those charges are given the same changes. Any other charge takes the change of the nearest one that was repeated.", "As the Fermi level rises through the gap, the defect's charge goes from 0 to −1. (0/−1) is shallow: no deeper state of its hole was found, and a hydrogen-like model with a calculated band mass of 0.87 free-electron masses binds it by roughly 0.12 eV. No positive state was found to be stable in the gap (though the crossing (+1/−1) lies only 0.17 eV inside the valence band).", "Counting from the valence-band top, the study from r²SCAN's energies, in HSE06's gap of 2.3 eV, has (0/−1) shallow, about 0.12 eV from the valence-band top by a hydrogen-like model.", "At a charge of −1, it has 4 P at 2.23 Å, where Ga had 4 P at 2.38 Å.", "At a charge of +1 it can rearrange, but the best such structure that was found misses being stable by 0.45 eV where it comes nearest: it has 4 P at 2.12 to 2.26 Å, where Ga had 4 P at 2.38 Å, and lies 0.4 Å off the site, and 2 P atoms have moved 0.7 to 0.8 Å off their sites, and two P have formed a bond of 2.38 Å.", "The defect's own relaxation in DD-RSH-CAM gained 0.02 eV at +1, 0.01 eV at 0 and 0.01 eV at −1.", "A shallow level's depth isn't the hybrid's own, since the model takes the mass and permittivity that the study in r²SCAN used."]}, "run_times": ["HSE06 single point, with a search for lower states, in our DFT code (48 atoms): 61 s on 8 vCPUs (AMD EPYC).", "HSE06 relaxation, with a search for lower states, in our DFT code, 4 runs (48 atoms): 26 to 177 s each on 8 vCPUs (AMD EPYC, Intel Xeon).", "HSE06 band edges of the host in our DFT code (8 atoms): 6 s on 16 vCPUs (AMD EPYC).", "HSE06 relaxation of the host's own cell in our DFT code (8 atoms): 13 s on 8 vCPUs (AMD EPYC).", "HSE06 band edges of the host in our DFT code (8 atoms): 11 s on 8 vCPUs (AMD EPYC).", "DD-RSH-CAM single point, with a search for lower states, in our DFT code (48 atoms): 70 s on 8 vCPUs (AMD EPYC).", "DD-RSH-CAM relaxation, with a search for lower states, in our DFT code, 4 runs (48 atoms): 40 to 208 s each on 8 vCPUs (AMD EPYC, Intel Xeon).", "DD-RSH-CAM band edges of the host in our DFT code (8 atoms): 5 s on 16 vCPUs (AMD EPYC).", "DD-RSH-CAM relaxation of the host's own cell in our DFT code (8 atoms): 17 s on 8 vCPUs (AMD EPYC).", "DD-RSH-CAM band edges of the host in our DFT code (8 atoms): 25 s on 8 vCPUs (Intel Xeon).", "HSE06 single point of a reference in our DFT code, 2 runs (2 to 4 atoms): 12 to 23 s each on 8 vCPUs (AMD EPYC).", "r²SCAN single point, with a search for lower states, in our DFT code, 2 runs (48 atoms): 25 to 26 s each on 8 vCPUs (AMD EPYC).", "r²SCAN single point of a reference in our DFT code, 2 runs (2 to 4 atoms): 3 to 6 s each on 8 vCPUs (AMD EPYC)."]}